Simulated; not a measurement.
{"material": "amorphous SiO₂/largely crystalline HfO₂ with an oxide layer of Th", "family": "dipole layers between amorphous silica and largely crystalline hafnia", "design": {"dopant": "Th", "codopant": null, "share": 50}, "added_cations_1e14_per_cm2": {"Th": 7.26}, "method": "Learned potentials made this structure. NEP89 quenched the two films, and PET-MAD relaxed them, and then, with every mass set to 25 u, melted the middle of the stack at 5000 K, held it at 3200 K for 4.5 ps, cooled it to 1400 K in 9 ps and then to 100 K, and relaxed it. r²SCAN at 500 eV (PAW, Γ point, dipole correction) then relaxed it for up to 12 steps, towards 0.12 eV/Å. Atoms tagged 0 stayed where the potentials put them, and those tagged 2 moved as one body. The undoped stacks' and crystalline oxides' values were calculated beforehand in the DFT code, with the same PAW files. A threshold shift is the vacuum step of a blank, which is the same stack with a layer of HfO₂, less this stack's.", "check_against_measurements": "This method missed its check: for six elements, differences between mean shifts were 0.32 V off, where 0.25 was allowed and predicting no change gives 0.44. That supports a large change's direction, and not its size. The other quantities are unchecked. No measured shift was compared for Th.", "limits": "There is no silicon channel, gate metal or fixed charge, and the layer was put at the interface by hand. The potentials have no explicit long-range electrostatics. PET-MAD's energies favour large dipoles more than r²SCAN's do, so it probably exaggerates differences between layers. The slab's free faces can set its gap. The melt's height is fixed by an assumed volume for each oxide, which the added thickness mostly repeats.", "note": "This is one small glass. Its step scatters from glass to glass by 0.6 to 1.2 V, depending on the layer, so only the mean of many is a prediction. A state's shares are as the DFT code divides it among the atoms, and another division would give other shares.", "zero_of_the_shifts": "The blank only adds HfO₂ to HfO₂, which should shift nothing, yet its vacuum step lies 0.26 ± 0.05 V from that of the stack with no layer, for an unknown cause. So the zero of these shifts is unsure by about that much, and those from the blank were mostly more negative than the measured ones.", "threshold_shift_of_all_cells_V": {"mean": -0.469, "standard_error": 0.066, "cells": 127, "mean_from_the_stack_with_no_layer": -0.197}, "r2SCAN": {"vacuum_step_hafnia_less_silica_eV": -1.155, "slab_gap_eV": 4.359, "highest_filled_state_shares": {"O": 0.93, "Si": 0.0, "Hf": 0.04, "Th": 0.03}, "lowest_empty_state_shares": {"O": 0.39, "Si": 0.0, "Hf": 0.61, "Th": 0.0}, "threshold_shift_V": 0.421, "largest_force_left_eV_per_angstrom": 0.115, "dopants": {"Th": {"effective_coordination_number": 5.58, "oxygen_bond_angstrom": 2.331, "share_of_its_oxygens_on_Si": 0.48, "share_of_its_oxygens_on_Hf": 0.48}}, "Si_O_Si_bridges": 40, "oxygens_on_one_Si": 16, "O_O_bonds": 0}, "structure_from_the_learned_potentials": {"cell_angstrom": [10.5, 10.5, 30.0], "elements": "O O Si O O O O O O O Si O O O Si Si O O Si Si O O Si Si O O Si O Si Si O Si Si Si Si Si O Si Si O Si O Si O O O O O Si O O O O O O Si O O O O O O O Si O O Si O O O O O O Hf Hf Hf O O O Hf O O O O O Hf O O O Hf Hf Hf O O O Hf O O O O O Hf O O O O O O O Hf O O O O Hf O Hf O O Hf Hf O O O Hf O O O O O Hf O Hf Hf Hf Hf O Hf O O O Hf O Hf Th O Th Th O O O Th O O Th Th O O O O Th O Th O O O O O", "tags": "101000101101001011110110100000111000111111111010111100001000001000010111221122212111221111121222212112122121221211111212211122222221111211122221111111111111111111111111", "positions_angstrom": [[8.78, 8.96, 10.255], [10.096, 2.97, 6.316], [1.666, 0.246, 11.474], [10.276, 7.886, 8.439], [8.275, 9.634, 7.796], [0.673, 5.413, 7.558], [8.425, 5.176, 10.489], [6.567, 9.819, 5.651], [1.257, 6.247, 9.961], [0.475, 1.242, 11.993], [7.968, 6.648, 6.665], [4.866, 2.038, 15.281], [10.433, 0.871, 7.861], [6.603, 4.826, 8.657], [5.775, 4.449, 12.969], [10.237, 1.318, 6.306], [6.694, 3.425, 13.875], [8.55, 0.26, 12.331], [9.437, 1.681, 12.168], [1.67, 5.016, 10.979], [8.426, 7.992, 5.809], [2.973, 1.262, 11.156], [6.311, 2.734, 15.322], [3.906, 7.888, 8.215], [4.239, 4.024, 13.13], [9.047, 0.356, 5.682], [1.273, 0.52, 8.692], [5.052, 3.951, 6.836], [8.095, 9.594, 6.183], [8.754, 8.41, 8.748], [9.175, 3.717, 15.955], [5.359, 8.084, 10.903], [3.062, 2.44, 9.951], [2.573, 0.771, 6.152], [4.541, 2.48, 7.286], [5.128, 10.182, 6.316], [4.454, 7.832, 12.185], [9.844, 3.95, 14.498], [8.017, 9.285, 11.657], [8.526, 8.123, 12.656], [6.813, 5.307, 10.224], [6.288, 6.818, 10.467], [2.788, 10.404, 15.846], [2.823, 3.969, 10.491], [6.142, 5.963, 13.544], [2.347, 10.496, 7.587], [9.378, 2.49, 13.604], [4.578, 6.407, 8.066], [9.414, 3.909, 10.296], [0.279, 4.174, 11.116], [6.144, 4.368, 11.364], [8.826, 2.538, 10.955], [7.896, 7.128, 8.234], [5.435, 1.147, 6.998], [3.135, 2.264, 6.49], [9.962, 4.317, 7.278], [7.309, 1.488, 15.678], [4.354, 2.448, 8.893], [2.32, 7.533, 7.976], [6.473, 6.124, 6.308], [8.878, 5.3, 6.555], [1.109, 0.936, 5.471], [4.322, 8.441, 9.69], [0.96, 6.769, 8.452], [9.624, 3.639, 8.725], [4.681, 8.892, 7.202], [5.628, 5.337, 7.459], [1.745, 2.033, 9.105], [3.78, 10.468, 5.392], [1.653, 9.432, 12.422], [3.96, 9.428, 15.174], [1.193, 10.126, 10.009], [5.707, 5.586, 22.597], [6.962, 2.084, 24.178], [4.809, 5.64, 17.146], [6.113, 2.024, 20.439], [8.43, 5.588, 22.784], [5.707, 2.085, 22.596], [5.67, 0.335, 24.553], [3.125, 7.437, 19.349], [5.668, 7.341, 24.553], [4.685, 2.01, 19.036], [0.94, 3.862, 14.557], [4.665, 9.036, 18.883], [0.415, 3.837, 24.545], [9.546, 7.336, 23.071], [9.772, 8.851, 18.922], [9.659, 7.318, 20.914], [6.316, 3.951, 16.476], [3.486, 0.3, 19.174], [8.663, 0.284, 19.068], [6.964, 9.083, 24.178], [7.216, 0.23, 20.683], [3.182, 2.087, 22.793], [5.71, 9.081, 22.595], [9.544, 3.836, 23.07], [0.416, 0.336, 24.546], [3.697, 0.347, 17.166], [8.432, 9.085, 22.785], [4.561, 3.779, 20.959], [6.616, 5.876, 18.404], [4.294, 7.339, 23.083], [9.124, 0.075, 17.102], [8.111, 7.334, 24.601], [2.856, 3.836, 24.605], [2.142, 1.732, 19.548], [5.668, 3.839, 24.554], [1.232, 6.593, 18.654], [8.109, 3.836, 24.597], [1.706, 9.085, 24.178], [9.792, 3.89, 21.023], [0.414, 7.336, 24.546], [1.768, 7.237, 20.916], [9.732, 2.112, 18.892], [5.854, 5.562, 20.426], [6.986, 3.857, 20.185], [0.409, 2.322, 20.455], [0.458, 5.58, 22.589], [3.39, 7.154, 17.308], [1.708, 5.584, 24.177], [6.963, 5.586, 24.178], [2.102, 9.316, 19.385], [4.58, 0.247, 20.92], [8.833, 7.124, 16.863], [9.545, 0.337, 23.072], [3.179, 9.089, 22.792], [2.855, 0.337, 24.608], [3.18, 5.588, 22.791], [0.454, 2.084, 22.591], [8.111, 0.335, 24.6], [4.296, 0.337, 23.084], [10.081, 0.311, 20.787], [8.352, 7.284, 18.89], [0.507, 8.848, 20.532], [6.0, 9.048, 20.466], [4.296, 3.839, 23.081], [7.055, 7.286, 20.52], [3.351, 3.54, 19.266], [4.548, 7.404, 20.925], [0.456, 9.082, 22.59], [8.428, 2.086, 22.784], [1.708, 2.086, 24.177], [2.854, 7.336, 24.606], [0.377, 5.659, 20.397], [8.138, 3.743, 18.0], [9.328, 5.5, 19.002], [7.863, 7.072, 14.777], [9.123, 0.235, 15.091], [4.167, 5.545, 19.207], [7.193, 9.147, 18.574], [1.765, 7.171, 14.673], [4.067, 7.246, 14.225], [5.797, 7.404, 16.036], [4.041, 5.386, 15.326], [5.821, 9.694, 16.656], [3.031, 3.284, 14.926], [6.433, 9.281, 11.308], [9.454, 5.465, 13.927], [2.225, 1.122, 14.988], [7.336, 9.341, 15.033], [0.501, 7.506, 12.915], [7.215, 1.689, 18.642], [0.739, 7.599, 16.692], [1.632, 4.084, 20.133], [3.459, 3.969, 17.336], [1.937, 5.843, 12.33], [1.508, 9.592, 16.428], [9.959, 8.446, 14.774]]}, "structure_after_r2SCAN": {"cell_angstrom": [10.5, 10.5, 30.0], "elements": "O O Si O O O O O O O Si O O O Si Si O O Si Si O O Si Si O O Si O Si Si O Si Si Si Si Si O Si Si O Si O Si O O O O O Si O O O O O O Si O O O O O O O Si O O Si O O O O O O Hf Hf Hf O O O Hf O O O O O Hf O O O Hf Hf Hf O O O Hf O O O O O Hf O O O O O O O Hf O O O O Hf O Hf O O Hf Hf O O O Hf O O O O O Hf O Hf Hf Hf Hf O Hf O O O Hf O Hf Th O Th Th O O O Th O O Th Th O O O O Th O Th O O O O O", "tags": "101000101101001011110110100000111000111111111010111100001000001000010111221122212111221111121222212112122121221211111212211122222221111211122221111111111111111111111111", "positions_angstrom": [[8.794, 8.958, 10.245], [10.096, 2.97, 6.316], [1.629, 0.149, 11.455], [10.276, 7.886, 8.439], [8.275, 9.634, 7.796], [0.673, 5.413, 7.558], [8.404, 5.139, 10.524], [6.567, 9.819, 5.651], [1.247, 6.236, 9.964], [0.445, 1.169, 11.937], [7.968, 6.648, 6.665], [4.952, 1.632, 15.108], [10.433, 0.871, 7.861], [6.603, 4.826, 8.657], [5.686, 4.149, 12.808], [10.237, 1.318, 6.306], [6.654, 3.137, 13.668], [8.514, 0.185, 12.298], [9.414, 1.611, 12.148], [1.699, 4.991, 10.957], [8.426, 7.992, 5.809], [2.946, 1.181, 11.146], [6.315, 2.471, 15.134], [3.906, 7.888, 8.215], [4.168, 3.67, 12.967], [9.047, 0.356, 5.682], [1.273, 0.52, 8.692], [5.052, 3.951, 6.836], [8.095, 9.594, 6.183], [8.754, 8.41, 8.748], [9.249, 3.678, 15.93], [5.34, 8.042, 10.905], [3.068, 2.391, 9.961], [2.573, 0.771, 6.152], [4.541, 2.48, 7.286], [5.128, 10.182, 6.316], [4.496, 7.782, 12.217], [9.879, 3.81, 14.445], [7.957, 9.238, 11.607], [8.39, 8.016, 12.563], [6.794, 5.256, 10.221], [6.273, 6.764, 10.492], [2.582, 9.979, 15.696], [2.82, 3.935, 10.458], [5.983, 5.656, 13.414], [2.347, 10.496, 7.587], [9.367, 2.392, 13.579], [4.578, 6.407, 8.066], [9.412, 3.884, 10.305], [0.28, 4.194, 11.123], [6.084, 4.201, 11.218], [8.839, 2.496, 10.937], [7.896, 7.128, 8.234], [5.435, 1.147, 6.998], [3.135, 2.264, 6.49], [9.962, 4.317, 7.278], [7.521, 1.507, 15.635], [4.354, 2.448, 8.893], [2.32, 7.533, 7.976], [6.473, 6.124, 6.308], [8.878, 5.3, 6.555], [1.109, 0.936, 5.471], [4.3, 8.411, 9.7], [0.96, 6.769, 8.452], [9.624, 3.639, 8.725], [4.681, 8.892, 7.202], [5.628, 5.337, 7.459], [1.742, 2.023, 9.11], [3.78, 10.468, 5.392], [1.527, 9.319, 12.378], [3.701, 8.944, 15.051], [1.184, 10.077, 9.968], [5.542, 5.067, 22.435], [6.797, 1.565, 24.017], [4.678, 5.209, 16.994], [5.941, 1.541, 20.276], [8.265, 5.069, 22.622], [5.543, 1.566, 22.434], [5.505, -0.184, 24.391], [2.967, 6.94, 19.189], [5.503, 6.822, 24.391], [4.518, 1.497, 18.873], [0.975, 3.693, 14.459], [4.505, 8.578, 18.741], [0.25, 3.318, 24.383], [9.381, 6.817, 22.91], [9.645, 8.328, 18.734], [9.484, 6.815, 20.747], [6.232, 3.701, 16.26], [3.301, -0.192, 19.03], [8.473, -0.21, 18.942], [6.799, 8.564, 24.017], [7.04, -0.257, 20.564], [3.017, 1.568, 22.631], [5.545, 8.562, 22.433], [9.38, 3.317, 22.909], [0.251, -0.183, 24.384], [3.506, -0.093, 17.012], [8.267, 8.566, 22.623], [4.383, 3.261, 20.796], [6.462, 5.451, 18.281], [4.129, 6.82, 22.921], [8.823, -0.464, 16.993], [7.946, 6.815, 24.44], [2.692, 3.317, 24.443], [1.982, 1.237, 19.419], [5.504, 3.32, 24.392], [1.089, 6.113, 18.476], [7.944, 3.317, 24.435], [1.542, 8.566, 24.016], [9.629, 3.379, 20.856], [0.25, 6.817, 24.384], [1.593, 6.721, 20.758], [9.584, 1.601, 18.699], [5.693, 5.067, 20.276], [6.809, 3.372, 20.003], [0.24, 1.818, 20.28], [0.293, 5.061, 22.427], [3.312, 6.727, 17.191], [1.543, 5.065, 24.015], [6.798, 5.067, 24.016], [1.932, 8.812, 19.227], [4.392, -0.261, 20.777], [8.619, 6.728, 16.711], [9.38, -0.182, 22.911], [3.015, 8.57, 22.631], [2.691, -0.182, 24.446], [3.015, 5.069, 22.629], [0.29, 1.565, 22.429], [7.946, -0.184, 24.438], [4.131, -0.182, 22.922], [9.907, -0.202, 20.628], [8.148, 6.779, 18.774], [0.344, 8.331, 20.371], [5.832, 8.554, 20.334], [4.131, 3.32, 22.92], [6.885, 6.782, 20.432], [3.198, 3.046, 19.091], [4.374, 6.903, 20.767], [0.292, 8.562, 22.429], [8.263, 1.566, 22.622], [1.544, 1.567, 24.015], [2.689, 6.817, 24.444], [0.214, 5.152, 20.21], [8.026, 3.245, 17.809], [9.16, 5.019, 18.832], [7.668, 6.771, 14.623], [9.0, -0.089, 15.018], [4.016, 5.038, 19.048], [7.027, 8.632, 18.508], [1.527, 6.964, 14.601], [3.772, 6.783, 14.011], [5.656, 6.985, 15.87], [3.887, 4.965, 15.187], [5.573, 9.154, 16.566], [3.019, 2.841, 14.795], [6.394, 9.28, 11.212], [9.416, 5.288, 13.821], [2.134, 0.733, 14.811], [7.125, 9.077, 14.952], [0.333, 7.372, 12.844], [7.05, 1.2, 18.509], [0.44, 7.284, 16.64], [1.441, 3.579, 19.891], [3.391, 3.463, 17.159], [2.052, 5.821, 12.291], [1.23, 9.311, 16.284], [9.745, 8.169, 14.691]]}, "run_times": ["melt and quench of 2 cells with the learned potential PET-MAD, 64 runs (168 atoms): 2,776 to 5,001 s each on 4 vCPUs (AMD EPYC, Intel Xeon).", "r²SCAN relaxation, 127 runs (168 atoms): 162 to 802 s each on 16 vCPUs (AMD EPYC, Intel Xeon).", "HSE06 single point, 4 runs (168 atoms): 509 to 933 s each on 16 vCPUs (AMD EPYC, Intel Xeon)."]}